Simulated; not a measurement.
{"formula": "Ti6AlBi2", "space_group": "P-62m", "property": "orbital make-up of the electronic states", "method": {"name": "r²SCAN, with Löwdin's projections of the states", "program": "our DFT code", "known_error": "In our tests on 61 crystals, our DFT code and VASP agreed within 0.05 eV on a centre and 1 point on a share nine times in ten, but another choice of orbitals often changes a share by 10 to 60% of itself, and typically moves a centre by 0.1 eV, or by 0.3 for an early metal's d and 0.7 for a metal's p."}, "notes": ["Our DFT code projects the states on free atoms' orbitals, made orthogonal by Löwdin's method, and our own script averages over energy, so counts and shares are approximate.", "A shell's centre is the mean energy of the middle 80% of its filled states, over all its element's atoms, and its marks are the means around their 10% and 90% points. Its count includes its share of the bonds, so a formally empty shell has one too.", "Energies are from the Fermi level, and states are counted down to −17 eV. A shell may have gaps between its marks, so its centre is a mean and needn't be a level. Weight in a distant band can pull a mark far out, and the centre too.", "Densities of states are of both spins, and are converged to about 5%, except beside narrow peaks and in dips. Those at the Fermi level are averaged over about 0.1 eV, so beside a steep edge they take in its tail.", "The rest of the states lies in shells that aren't named, such as most elements' outer s, or in no orbital, as between the atoms. Most metals' empty p shells aren't projected on, so their neighbours' counts and shares take in part of that weight.", "These states are calculated without spin–orbit coupling, which would split Bi 6p."], "structure": {"cell": {"a": 7.183, "c": 3.864}, "sites": [["Ti", "3f", 0.3845, 0, 0], ["Ti", "3g", 0.7692, 0, 0.5], ["Al", "1a", 0, 0, 0], ["Bi", "2d", "1/3", "2/3", 0.5]], "relaxed_in": "r²SCAN", "starting_structure": "a calculated one from the Open Quantum Materials Database"}, "values": {"filled_shells": {"Ti 3d": {"electrons_per_atom": 3.0, "centre_eV": -1.32, "lower_mark_eV": -3.7, "upper_mark_eV": -0.4}, "Al 3p": {"electrons_per_atom": 2.6, "centre_eV": -2.21, "lower_mark_eV": -4.3, "upper_mark_eV": -1.3}, "Bi 6s": {"electrons_per_atom": 1.6, "centre_eV": -11.91, "lower_mark_eV": -12.5, "upper_mark_eV": -9.8}, "Bi 6p": {"electrons_per_atom": 3.9, "centre_eV": -3.57, "lower_mark_eV": -5.1, "upper_mark_eV": -1.8}}, "states_at_the_fermi_level_per_eV_per_atom": 0.25, "mean_states_per_eV_per_atom_in_ranges_from_the_fermi_level": {"−1.5 to 0 eV": 0.99, "−0.3 to 0 eV": 0.44, "0 to 0.3 eV": 0.35, "0 to 1.5 eV": 1.11}, "shares_at_the_fermi_level_percent": {"Ti 3d": 94, "Bi 6p": 1, "Al 3p": 1, "the rest": 4}, "states_at_the_fermi_level_per_eV_per_atom_of_its_element": {"Ti 3d": 0.35, "Al 3p": 0.018, "Bi 6s": 0.001, "Bi 6p": 0.014}}, "ground_state": {"method": "r²SCAN", "program": "our DFT code", "energy_above_hull_meV_per_atom": 35, "magnetic_order": "none"}, "notes_on_the_results": {"notes": ["Within 1.5 eV of the Fermi level the density of states, per eV and atom and averaged over about 0.1 eV, is highest (2.45) at −0.95 eV. It stays above half of that from −1.13 to −0.63 eV. Within 1.5 eV of the Fermi level it is lowest (0.16) at −1.35 eV."]}, "run_times": {"this_property": ["Our DFT code, r²SCAN single point with density of states (9 atoms, 324 k-points, 2,057-point k-mesh for the density of states): 19 s on 16 vCPUs (AMD EPYC)."]}}